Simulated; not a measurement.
{"material": "Mo", "structure_type": "bcc", "space_group": "Im-3m (229)", "method": "Plane-wave PAW DFT, on a perfect, fully ordered crystal. r²SCAN, PBEsol and RPBE each relaxed it at 0 K within its space group, and searched its primitive cell for a lower electronic or magnetic state. Each keeps its own lattice. The main method is r²SCAN, whose lattice and moments any further method takes, with no such search. Spin–orbit coupling is left out unless it's named. Each film or square line is a flawless single crystal at 295 K, with the bulk's bands, and with walls that are assumed to scatter every electron diffusely. Grain boundaries, liners, surface states and confinement are left out, so the narrowest widths only show that model's limit. It's solved in the relaxation-time approximation, in which each state takes the transport time of the nearest patch of the Fermi surface in the bulk's full Boltzmann solution for scattering by phonons. A mean is over 192 evenly spread orientations, as for long grains in series.", "lab_check": "This model passed its lab check on elemental metals' films. With diffuse faces the main method differed from 16 measured rises in resistivity of thin single-crystal films, of 6 elemental metals and nearly all from one laboratory, by 39% on average (12 too low), where our limit for passing is 50%, and gave about half of the one magnet's. It differed from 12 less certain values by a factor of 1.5 on average. An earlier study of this model missed a stricter limit on more films. Lines are unchecked. No compound has a firm check.", "conventional_cell_by_method": {"r²SCAN": {"a_A": 3.1508}, "PBEsol": {"a_A": 3.1298}, "RPBE": {"a_A": 3.175}}, "primitive_cell_in_r²SCAN": {"vectors_A": [[-1.5754, 1.5754, 1.5754], [1.5754, -1.5754, 1.5754], [1.5754, 1.5754, -1.5754]], "fractional_sites": [["Mo", 0.0, 0.0, 0.0]]}, "largest_difference_from_a_fuller_solution_on_the_Cartesian_axes_at_5_to_20_nm_percent": {"r²SCAN": 1.4, "PBEsol": 1.2, "RPBE": 1.3, "r²SCAN with spin–orbit coupling": 1.3}, "widths_nm": [2, 3, 4, 5, 7, 10, 15, 20, 30, 50], "mean_resistivity_uohm_cm": {"r²SCAN": {"bulk": 5.29, "film": [18.8, 14.8, 12.6, 11.3, 9.69, 8.42, 7.38, 6.85, 6.3, 5.88], "line": [35.4, 25.6, 20.6, 17.6, 14.1, 11.5, 9.39, 8.34, 7.28, 6.45]}, "PBEsol": {"bulk": 5.18, "film": [17.9, 14.1, 12.1, 10.9, 9.33, 8.13, 7.14, 6.64, 6.13, 5.73], "line": [33.6, 24.4, 19.7, 16.8, 13.5, 11.0, 9.04, 8.04, 7.05, 6.26]}, "RPBE": {"bulk": 5.8, "film": [19.4, 15.4, 13.2, 11.9, 10.2, 8.94, 7.9, 7.36, 6.82, 6.39], "line": [36.0, 26.1, 21.2, 18.2, 14.7, 12.0, 9.9, 8.85, 7.79, 6.96]}, "r²SCAN with spin–orbit coupling": {"bulk": 5.36, "film": [19.0, 15.0, 12.8, 11.5, 9.82, 8.54, 7.48, 6.94, 6.39, 5.95], "line": [36.0, 26.0, 20.9, 17.9, 14.3, 11.7, 9.53, 8.46, 7.38, 6.53]}}, "least_and_most_of_the_orientations_tried_in_r²SCAN_uohm_cm": {"film": {"5 nm": [9.69, 12.3], "10 nm": [7.72, 8.95], "20 nm": [6.54, 7.09]}, "line": {"5 nm": [13.7, 18.9], "10 nm": [10.0, 12.2], "20 nm": [7.8, 8.72]}}, "by_top_face_in_r²SCAN_uohm_cm": {"(001), with the current along [100]": {"film": {"5 nm": 12.2, "10 nm": 8.94, "20 nm": 7.09}, "line": {"5 nm": 18.5, "10 nm": 12.1, "20 nm": 8.72}}, "(001), with the current at right angles to [100]": {"film": {"5 nm": 12.2, "10 nm": 8.94, "20 nm": 7.09}, "line": {"5 nm": 18.5, "10 nm": 12.1, "20 nm": 8.71}}, "(110), with the current along [1-11]": {"film": {"5 nm": 9.69, "10 nm": 7.79, "20 nm": 6.6}, "line": {"5 nm": 13.7, "10 nm": 10.0, "20 nm": 7.8}}, "(110), with the current at right angles to [1-11]": {"film": {"5 nm": 10.2, "10 nm": 8.07, "20 nm": 6.75}, "line": {"5 nm": 17.4, "10 nm": 11.3, "20 nm": 8.23}}, "(111), with the current along [10-1]": {"film": {"5 nm": 11.6, "10 nm": 8.44, "20 nm": 6.82}, "line": {"5 nm": 18.2, "10 nm": 11.7, "20 nm": 8.43}}, "(111), with the current at right angles to [10-1]": {"film": {"5 nm": 11.6, "10 nm": 8.44, "20 nm": 6.82}, "line": {"5 nm": 17.4, "10 nm": 11.3, "20 nm": 8.23}}}, "mean_resistivity_of_a_10_nm_line": {"range_across_methods_as_percent_of_their_mean": 8.5, "over_copper's_in_the_same_functional": {"r²SCAN": 1.41, "PBEsol": 1.37, "RPBE": 1.38, "r²SCAN with spin–orbit coupling": 1.43}}, "mean_resistivity_of_a_5_nm_line": {"range_across_methods_as_percent_of_their_mean": 7.6, "over_copper's_in_the_same_functional": {"r²SCAN": 1.21, "PBEsol": 1.17, "RPBE": 1.18, "r²SCAN with spin–orbit coupling": 1.23}}, "run_times": ["r²SCAN relaxation of the crystal, with a search for lower electronic states, in the DFT code (1 atoms): 18 s on 16 vCPUs (AMD EPYC).", "PBEsol relaxation of the crystal, with a search for lower electronic states, in the DFT code (1 atoms): 16 s on 16 vCPUs (AMD EPYC).", "RPBE relaxation of the crystal, with a search for lower electronic states, in the DFT code (1 atoms): 13 s on 16 vCPUs (AMD EPYC).", "r²SCAN phonons and phonon-limited resistivity, in the DFT code (1 atoms): 104 s on 32 vCPUs (AMD EPYC).", "PBEsol phonons and phonon-limited resistivity, in the DFT code (1 atoms): 70 s on 32 vCPUs (AMD EPYC).", "RPBE phonons and phonon-limited resistivity, in the DFT code (1 atoms): 78 s on 32 vCPUs (AMD EPYC).", "r²SCAN with spin–orbit coupling phonons and phonon-limited resistivity, in the DFT code (1 atoms): 243 s on 32 vCPUs (AMD EPYC)."]}